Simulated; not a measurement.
{"formula": "SrP2", "space_group": "P2_1/c", "property": "electric field gradients and quadrupole couplings", "method": {"name": "r²SCAN", "program": "dft", "known_error": "In our tests on 74 crystals, 83 quadrupole couplings of various elements lay typically 10% from the measured ones, and within 25% four times in five, though small ones can be far off."}, "notes": ["The gradients are for atoms at rest. Vzz is the tensor's principal value of largest size. A coupling is the size of eQVzz/h, for the isotope's tabulated quadrupole moment Q (Stone, IAEA, INDC(NDS)-0833, 2021). A site's number counts its element's sites in the structure's order."], "caution": "Some of these results are doubtful; see the notes after them.", "structure": {"cell": {"a": 6.153, "b": 11.945, "c": 7.502, "beta": 126.83}, "sites": [["Sr", "2a", 0, 0, 0], ["Sr", "4e", 0.2907, 0.1667, 0.687], ["P", "4e", 0.1607, 0.6932, 0.3324], ["P", "4e", 0.2915, 0.6318, 0.9346], ["P", "4e", 0.4307, 0.6017, 0.2829]], "relaxed_in": "r²SCAN", "starting_structure": "a calculated one from the Materials Project"}, "values": {"sites": {"Sr1": {"Vzz_1e21_V_per_m2": -2.56, "asymmetry": 0.27, "Vzz_axis": "at 40° to its shortest bond (to P)", "isotope": "87Sr", "quadrupole_coupling_size_MHz": 18.8, "highest_NQR_line_MHz": 3.12}, "Sr2": {"Vzz_1e21_V_per_m2": 2.78, "asymmetry": 0.53, "Vzz_axis": "at 65° to its shortest bond (to P)", "isotope": "87Sr", "quadrupole_coupling_size_MHz": 20.5, "highest_NQR_line_MHz": 3.34}, "P1": {"Vzz_1e21_V_per_m2": -10.2, "asymmetry": 0.76}, "P2": {"Vzz_1e21_V_per_m2": -10.4, "asymmetry": 0.85}, "P3": {"Vzz_1e21_V_per_m2": -10.7, "asymmetry": 0.73}}}, "ground_state": {"method": "r²SCAN", "program": "dft", "energy_above_hull_meV_per_atom": 0, "magnetic_order": "none"}, "notes_on_the_results": {"notes": ["Where the asymmetry is near 1, Vzz's sign and axis say little.", "The remaining notes are on the crystal's structure and ground state.", "At its size, the gap in r²SCAN is typically 20 to 40% too narrow, by our tests, and can be under half the real one."]}, "run_times": {"this_property": ["r²SCAN single point with electric field gradients (18 atoms, 108 k-points): 13 s on 16 vCPUs (Intel Xeon)."]}}